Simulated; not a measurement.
{"formula": "SrRhAl5", "space_group": "P4/mmm", "property": "plasma frequency and Fermi velocity", "method": {"name": "r²SCAN", "program": "The DFT code and BoltzTraP2 26.3.1", "known_error": "In our tests on 28 metals, its plasma frequencies missed the measured ones by 13% in the median and were mostly too high, most of all in the magnets Fe and FeSn, at 1.7 and 2.6 times the measured."}, "notes": ["BoltzTraP2 interpolated the bands from 147 irreducible k-points. The sums over the Fermi surface are at 300 K, without spin–orbit coupling. The plasma frequency is Drude's, unscreened. All electrons are taken to have one mean free path λ, which isn't calculated. Correlations that make electrons heavier are left out."], "values": {"plasma_frequency_eV": 4.78, "rms_fermi_velocity_1e5_m_per_s": 7.62, "resistivity_times_mean_free_path_1e-16_ohm_m2": 17.0, "lowest_plasma_frequency_eV": 3.74, "highest_plasma_frequency_eV": 5.23, "resistivity_times_mean_free_path_along_best_axis_1e-16_ohm_m2": 14.1, "resistivity_times_mean_free_path_along_worst_axis_1e-16_ohm_m2": 28.6}, "structure": {"cell": {"a": 4.365, "c": 7.083}, "sites": [["Sr", "1a", 0, 0, 0], ["Rh", "1b", 0, 0, 0.5], ["Al", "1c", 0.5, 0.5, 0], ["Al", "4i", 0, 0.5, 0.3123]], "relaxed_in": "r²SCAN", "starting_structure": "a calculated one from the Alexandria database"}, "ground_state": {"method": "r²SCAN", "program": "dft", "energy_above_hull_meV_per_atom": 172, "magnetic_order": "none"}, "notes_on_the_results": {"notes": ["The plasma frequency is 5.23 eV in the ab plane and 3.74 along c, with a root mean square of 4.78. On their own k-mesh, these sums have 0.29 states per eV and atom at the Fermi level.", "The resistivity times λ is 14.1 × 10⁻¹⁶ Ω m² in the ab plane and 28.6 along c, with a harmonic mean of 17.0."]}, "run_times": {"this_property": ["r²SCAN single point with band energies, 2 runs (7 atoms, 384 k-points): 13 s (bands at 72 k-points) and 13 s (bands at 147 k-points) on 4 vCPUs (Intel Xeon).", "r²SCAN single point with band energies (7 atoms, 384 k-points, bands at 320 k-points): 10 s on 16 vCPUs (Intel Xeon).", "BoltzTraP2, band interpolation and Boltzmann transport, 2 runs (7 atoms, 5 bands): 8 s (72 irreducible k-points) and 10 s (147 irreducible k-points) on 4 vCPUs (Intel Xeon).", "Together these used 5.6 vCPU-minutes."]}}